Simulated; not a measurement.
{"formula": "CoSc7Br12", "space_group": "R-3", "property": "Seebeck coefficient against doping and temperature", "of": {"carriers": "electrons"}, "method": {"name": "Boltzmann equation at a constant relaxation time, on HSE06's bands with spin–orbit coupling, as our own script fitted them to its levels and r²SCAN's", "program": "The DFT code and BoltzTraP2 26.3.1", "known_error": "In our tests on 16 doped crystals with gaps under 1 eV in r²SCAN, it missed 66 measured coefficients by 20 μV/K in the median, and nine in ten by under 70."}, "notes": ["BoltzTraP2 interpolated the bands from 70 k-points that symmetry leaves distinct, and misses further points near the edges by about 2 meV.", "The undoped values hang on the gap, and the coefficient above all on the assumption that electrons and holes have the same relaxation time. At 300 K they hold only for a perfect crystal, since a real one's defects can outnumber so few carriers. At 300 K the coefficient can be tens of μV/K off, since the sums count no state over 18 kT from the Fermi level.", "Each mass is that of one parabolic band with as many electrons and the same conductivity or Seebeck coefficient. Those are of the electrons alone, and count the undoped crystal's own among them.", "The values without an axis are for grains of all orientations side by side.", "While one sign of carrier conducts, the coefficient depends on how the relaxation time changes with energy, and not on its length. The second set of values has scattering in proportion to the density of states, which in doped crystals missed measurements by more, nearly always falling short, and sometimes had the wrong sign.", "The highest power factor is sought among the dopings of 10¹⁷ to 10²¹ per cm³ that give the coefficient the carriers' own sign, and leave the Fermi level within 0.5 eV of the gap.", "Doping only moves the Fermi level in the static crystal's bands, which is crude at 10²¹ per cm³. Phonon drag and polarons are left out, and whether the crystal can be so doped or so heated isn't calculated."], "caution": "Some of these results are doubtful; see the notes after them.", "values": {"net_doping_per_cm3": [1e+18, 1e+19, 1e+20, 1e+21], "seebeck_coefficient_microvolt_per_K": {"300 K": [-712, -514, -314, -101], "600 K": [248, -275, -344, -144], "900 K": [235, 205, -103, -163]}, "seebeck_coefficient_with_scattering_by_density_of_states_microvolt_per_K": {"300 K": [-703, -505, -306, -97], "600 K": [305, -221, -335, -135], "900 K": [275, 250, -51, -153]}, "seebeck_coefficient_by_axis_microvolt_per_K": {"a": {"300 K": [-714, -515, -316, -99], "600 K": [336, -193, -329, -124], "900 K": [301, 280, -10, -137]}, "c": {"300 K": [-710, -512, -312, -102], "600 K": [100, -370, -358, -162], "900 K": [118, 80, -207, -184]}}, "conductivity_over_relaxation_time_1e18_per_ohm_m_s": {"300 K": [0.0034, 0.034, 0.34, 2.7], "600 K": [0.023, 0.027, 0.19, 1.6], "900 K": [0.22, 0.21, 0.21, 1.1]}, "conductivity_over_relaxation_time_by_axis_1e18_per_ohm_m_s": {"a": {"300 K": [0.0027, 0.027, 0.27, 2.2], "600 K": [0.022, 0.022, 0.15, 1.2], "900 K": [0.21, 0.19, 0.16, 0.76]}, "c": {"300 K": [0.0049, 0.049, 0.48, 3.8], "600 K": [0.026, 0.037, 0.29, 2.5], "900 K": [0.24, 0.23, 0.29, 1.9]}}, "undoped_seebeck_coefficient_microvolt_per_K": {"300 K": 510, "600 K": 316, "900 K": 238}, "undoped_seebeck_coefficient_with_scattering_by_density_of_states_microvolt_per_K": {"300 K": 636, "600 K": 363, "900 K": 278}, "undoped_seebeck_coefficient_by_axis_microvolt_per_K": {"a": {"300 K": 631, "600 K": 392, "900 K": 304}, "c": {"300 K": 300, "600 K": 180, "900 K": 123}}, "undoped_conductivity_over_relaxation_time_1e18_per_ohm_m_s": {"300 K": 3.4e-05, "600 K": 0.025, "900 K": 0.22}, "undoped_conductivity_over_relaxation_time_by_axis_1e18_per_ohm_m_s": {"a": {"300 K": 3.3e-05, "600 K": 0.024, "900 K": 0.21}, "c": {"300 K": 3.8e-05, "600 K": 0.027, "900 K": 0.24}}, "undoped_carriers_of_each_sign_per_cm3": {"300 K": 2800000000000000.0, "600 K": 3.3e+18, "900 K": 4.1e+19}, "fermi_level_above_the_conduction_band_bottom_eV": {"300 K": [-0.17, -0.11, -0.05, 0.02], "600 K": [-0.32, -0.26, -0.15, -0.02], "900 K": [-0.33, -0.32, -0.25, -0.07]}, "conductivity_mass_in_electron_masses": {"300 K": [8.2, 8.2, 8.3, 10], "600 K": [14, 14, 15, 17], "900 K": [21, 21, 22, 25]}, "seebeck_mass_in_electron_masses": {"300 K": [5.4, 5.4, 5.3, 3.6], "600 K": [3.5, 3.5, 3.5, 2.9], "900 K": [2.8, 2.8, 2.7, 2.4]}, "highest_power_factor_over_relaxation_time_1e10_W_per_m_K2_s": {"300 K": 4.6, "600 K": 3.8, "900 K": 3.1}, "doping_at_that_power_factor_per_cm3": {"300 K": 4e+20, "600 K": 5e+20, "900 K": 8e+20}, "seebeck_coefficient_at_that_power_factor_microvolt_per_K": {"300 K": -201, "600 K": -202, "900 K": -178}, "gap_of_these_bands_eV": 0.64}, "structure": {"cell": {"a": 13.754, "c": 9.57}, "sites": [["Co", "3a", 0, 0, 0], ["Sc", "3b", 0, 0, 0.5], ["Sc", "18f", 0.0444, 0.1609, 0.8593], ["Br", "18f", 0.0198, 0.5874, 0.6587], ["Br", "18f", 0.0501, 0.1761, 0.3383]], "relaxed_in": "r²SCAN+rVV10", "starting_structure": "a calculated one from the Materials Project"}, "ground_state": {"method": "r²SCAN+rVV10", "program": "dft", "energy_above_hull_meV_per_atom": 0, "magnetic_order": "none"}, "notes_on_the_results": {"notes": ["The electrons are so heavy that they may hop rather than move in bands, which the calculation assumes.", "The bands are r²SCAN's, corrected by a fit to HSE06's own levels at 34 k-points. Near the edges the fit misses a point that is left out of it by about 3 meV, on average.", "The bands have a gap of 0.64 eV, against a gap of 0.22 eV in r²SCAN with spin–orbit coupling. HSE06 was made self-consistent on a thin k-mesh, which can widen a narrow gap by about 0.05 eV.", "Within 0.3 eV of their bottom, the conduction bands have minima at the zone-boundary point k = (0.5, 0, 0.5) (one valley), at a point near k = (0.58, 0.1, 0.04) (2 valleys, 0.12 eV higher), at a point near k = (0.98, 0.02, 0.02) (2 valleys, 0.16 eV higher) and at Γ (one valley, 0.16 eV higher). Here k is in the reciprocal axes of the conventional cell. Valleys with a barrier of under 15 meV between them count as one.", "The undoped crystal's own electrons and holes change the coefficient by 10 μV/K or more up to 10¹⁹ per cm³ at 600 K and up to 10²⁰ at 900 K, and the second set's often at heavier doping and lower temperature too. Those values, of which some even have their sign reversed, hang on the gap, and on giving electrons and holes the same relaxation time.", "The remaining notes are on the crystal's structure and ground state.", "In r²SCAN+rVV10, a gap as narrow as this crystal's is often half the real one, or less."]}, "run_times": {"this_property": ["r²SCAN single point (20 atoms, 3×3×3 k-mesh): 15 s on 4 vCPUs (AMD EPYC).", "r²SCAN single point (20 atoms, 100 k-points): 12 s on 16 vCPUs (AMD EPYC).", "r²SCAN single point with band energies, 2 runs (20 atoms, 54 k-points): 12 s (bands at 53 k-points) and 16 s (bands at 59 k-points) on 16 vCPUs (AMD EPYC).", "r²SCAN+SOC single point with band energies, 4 runs (20 atoms, 54 k-points): from 17 s (bands at 4 k-points) to 2.0 min (bands at 48 k-points) on 16 vCPUs, summing to 3.6 min.", "Gaussian-process model of a hybrid's correction to the bands, 3 runs: 1 s each on 4 vCPUs (Intel Xeon), summing to 3 s.", "HSE06+SOC single point with band energies, 3 runs (20 atoms, 2×2×2 k-mesh, light settings): from 2.9 min (bands at 9 k-points) to 3.0 min (bands at 12 k-points) on 32 vCPUs (AMD EPYC), summing to 8.7 min.", "BoltzTraP2, band interpolation and Boltzmann transport (20 atoms, 7 bands, 70 irreducible k-points): 3 s on 4 vCPUs (Intel Xeon).", "BoltzTraP2, band interpolation and search for valleys (20 atoms, 7 bands, 70 irreducible k-points): 2 s on 4 vCPUs (Intel Xeon).", "Together these used 5.8 vCPU-hours."]}}